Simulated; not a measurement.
{"property": "binding energies and charge levels of a defect pair", "host": "monoclinic ZrO₂", "formula": "ZrO2", "space_group": "P2_1/c", "defect": "Sc on a site of Zr next to an interstitial H", "symbol": "Sc_Zr–H_i", "method": "The defects' values and the gaps are calculated by DFT, and not measured. The main ones are the hybrid HSE06's, with PBE0's and r²SCAN's beside them where those were obtained. The program is the DFT code, a plane-wave PAW code, at 420 eV, with one mean-value k-point in each supercell. In every functional the cell is held at r²SCAN's lattice, and the host's sites and the distances between them are r²SCAN's. At each charge r²SCAN relaxed many starts in the small cell (sites, bonds made or broken, spins and random moves), and the best of those in the main cell. HSE06 then relaxed the best few at the charges that might be stable, with further starts where a carrier might settle on one atom. PBE0, whose gap is wider, relaxed HSE06's lowest states again. Charged cells have Kumagai and Oba's correction (Phys. Rev. B 89, 195205), by our own code, with the static permittivity. Band edges are the perfect crystal's in the same functional, a hybrid's from a coarse mesh plus r²SCAN's change to a fine one, and they aren't shifted to the measured gap. As a check of the size, r²SCAN's lowest structures were relaxed again in the large cell. There is no spin–orbit coupling, dispersion term or vibrational energy. Each run's spin is collinear and fixed. Open shells with no net spin were tried only on dangling bonds in a covalent crystal, or where some moments had turned over by themselves. Holes on separate anions were mostly tried only with parallel spins, so their net spin is undecided.", "known_error": "Against 60 measured levels of pairs, most of them in Si and none a deep one in an oxide, this method's HSE06 missed by 0.09 eV on average and by at most 0.42, so close levels or spins may be in the wrong order, and 14 of the 60 came out metastable or at or beyond a band's edge. Against 18 measured binding energies HSE06 missed by 0.21 eV on average and by at most 0.74, nearly always binding too strongly. Other functionals' values weren't checked against measurements. Levels in wide-gap oxides and nitrides are probably less sure, since they move with the share of exact exchange. The large cell moved about 95% of r²SCAN's levels and bindings by 0.09 eV or less, though it tends to move a layered host's further. Searching 61 defects again, with three times the random moves, found a lower state in HSE06 for 5 of them, by 0.2 to 0.5 eV, and at 7 of 183 stable charges.", "definitions": "The two parts are nearest neighbours of their kinds of site, and an interstitial lies beside its partner or on an atom beside it. A binding energy is the separate parts' energy less the pair's, so it's positive where they attract. At a fixed charge the parts share it in the cheapest way that their counted states allow, which may leave a hole (h⁺) or an electron (e⁻) to the crystal. At a given Fermi level each has its own stable charge, and electrons come and go at that level. A neutral defect is the lowest of its neutral state and its charged ones with their carriers given to the crystal, at the band's edge or self-trapped. Each charge has the lowest sites, shape and spin that were found for it, so a level may join states on unlike sites. Levels are thermodynamic. Stable charges, structures and unlabelled values are HSE06's. A level at or just beyond an edge is of a localised state, and may lie inside the real gap, above all where HSE06's is too narrow. Another functional's values are for the same charges, from its own valence band, and may lie outside its own gap. They're left out where no such state was obtained in it, or its lowest isn't counted. A state isn't counted if a carrier has over 30% of its weight spread on the far half of the atoms, so shallow, hydrogen-like levels are missing, and such a donor or acceptor shows as charged across the gap. Nor is one in which the host breaks down at an extreme charge, by joining its anions with more holes than the parts bring or by further atoms leaving their sites, though most that have a milder charge's shape do count, as do most pairs with v_O at +2. Such states weren't searched in full. A state's energy is its cell's less the perfect cell's, with its electrons exchanged at the valence band's top and no reservoir for its atoms. Its nearest atoms are in Å from its middle. An atom's moment is the spin in its share of the cell, which can be a neighbour's dangling bond's. A small v is a vacancy.", "notes_with_values_in_HSE06_unless_they_name_another_method": ["Some of these results are doubtful; see the notes after them."], "band_gap_eV": {"HSE06": 5.21, "PBE0": 5.97, "r2SCAN": 4.16}, "binding_energies": {"at_fixed_charge": [{"reaction": "Sc_Zr(0) + H_i(+1) → Sc_Zr–H_i(+1)", "binding_eV": {"HSE06": 0.25, "PBE0": 0.25}}, {"reaction": "Sc_Zr(-1) + H_i(+1) → Sc_Zr–H_i(0)", "binding_eV": {"HSE06": 0.44, "PBE0": 0.44, "r2SCAN": 0.45, "r2SCAN_in_the_large_cell": 0.45}}, {"reaction": "Sc_Zr(-1) + H_i(-1) → Sc_Zr–H_i(-2)", "binding_eV": {"HSE06": -0.09, "PBE0": -0.09, "r2SCAN": -0.1, "r2SCAN_in_the_large_cell": -0.11}}], "by_fermi_level_in_HSE06": [{"fermi_level": "the host's own trapped hole's", "reaction": "Sc_Zr(+1) + H_i(+1) + e⁻ → Sc_Zr–H_i(+1)", "doubt": "Undecided, since in HSE06 it would move by -0.6 eV with the rearranged states that aren't counted.", "binding_eV": {"HSE06": 0.08}}, {"fermi_level": "mid-gap", "reaction": "Sc_Zr(-1) + H_i(+1) → Sc_Zr–H_i(0)", "binding_eV": {"HSE06": 0.44}}, {"fermi_level": "the conduction band's bottom", "reaction": "Sc_Zr(-1) + H_i(-1) → Sc_Zr–H_i(-2)", "binding_eV": {"HSE06": -0.09}}], "between_neutral_defects_in_HSE06": {"binding_eV": {"HSE06": 4.87}, "with_their_carriers_in_the_crystal": []}}, "stable_charges_in_HSE06": [1, 0, -2], "charge_transition_levels": [{"transition": "(+1/0)", "above_valence_band_eV": {"HSE06": 0.39, "PBE0": 0.77}, "below_conduction_band_in_HSE06_eV": 4.82}, {"transition": "(0/-2)", "above_valence_band_eV": {"HSE06": 4.27, "PBE0": 4.66, "r2SCAN": 3.51, "r2SCAN_in_the_large_cell": 3.51}, "below_conduction_band_in_HSE06_eV": 0.94}], "levels_of_metastable_charges_between": [{"transition": "(-1/-2)", "above_valence_band_eV": {"HSE06": 3.29}, "below_conduction_band_in_HSE06_eV": 1.91}], "parts_alone": {"Sc_Zr": {"stable_charges_in_HSE06": [1, 0, -1], "charge_transition_levels": [{"transition": "(+1/0)", "above_valence_band_eV": {"HSE06": 0.34, "PBE0": 0.73}, "below_conduction_band_in_HSE06_eV": 4.87}, {"transition": "(0/-1)", "above_valence_band_eV": {"HSE06": 0.58, "PBE0": 0.97, "r2SCAN": 0.08, "r2SCAN_in_the_large_cell": 0.07}, "below_conduction_band_in_HSE06_eV": 4.62}]}, "H_i": {"stable_charges_in_HSE06": [1, -1], "charge_transition_levels": [{"transition": "(+1/-1)", "above_valence_band_eV": {"HSE06": 4.0, "PBE0": 4.39, "r2SCAN": 3.23, "r2SCAN_in_the_large_cell": 3.23}, "below_conduction_band_in_HSE06_eV": 1.21}], "levels_of_metastable_charges_between": [{"transition": "(+1/0)", "above_valence_band_eV": {"HSE06": 5.01}, "below_conduction_band_in_HSE06_eV": 0.2}, {"transition": "(0/-1)", "above_valence_band_eV": {"HSE06": 2.99}, "below_conduction_band_in_HSE06_eV": 2.22}]}}, "states": [{"method": "HSE06", "charge": 1, "stable_for_fermi_levels_eV": [0.0, 0.39], "net_spin_μB": 1, "structure": "One Sc lies on a 7-fold site of Zr, with 7 O at 2.11 to 2.27 Å and 1 H at 2.28 Å. One H lies between the sites, with 1 O at 0.98 Å. Those two atoms are 2.28 Å apart. Its largest moments, in μB, are 0.82 on O.", "energy_eV": {"HSE06": 2034.197}, "of_which_Kumagai_Oba_correction_eV": 0.025, "nearest_atoms": ["Sc -1.13 0.08 0.14", "H 1.13 -0.08 -0.14", "O 0.86 -0.89 0.35", "O 0.27 1.53 -0.50", "O -1.65 -1.41 -1.26", "O -2.52 1.25 1.21", "O -2.11 1.15 -1.47", "O -2.05 -1.46 1.39", "O -0.12 0.77 2.05", "O 2.63 1.18 1.15", "Zr 1.69 -0.38 2.42", "O 3.08 1.12 -1.48", "Zr 2.04 -2.62 -0.31", "O 1.24 -1.88 -2.17", "O 3.10 -1.52 1.38", "Zr 1.95 2.70 -0.25", "O 3.55 -1.41 -1.25"], "next_state_found": {"method": "HSE06", "higher_by_eV": {"HSE06": 0.08}, "net_spin_μB": 1, "structure": "One Sc lies on a 7-fold site of Zr, with 7 O at 2.08 to 2.24 Å and 1 H at 2.32 Å. One H lies between the sites, with 1 O at 0.97 Å. Those two atoms are 2.32 Å apart. Its largest moments, in μB, are 0.77 on O."}}, {"method": "HSE06", "charge": 0, "stable_for_fermi_levels_eV": [0.39, 4.27], "net_spin_μB": 0, "structure": "One Sc lies on a 7-fold site of Zr, with 7 O at 2.09 to 2.22 Å and 1 H at 2.25 Å. One H lies between the sites, with 1 O at 0.98 Å. Those two atoms are 2.25 Å apart.", "energy_eV": {"HSE06": 2034.588}, "of_which_Kumagai_Oba_correction_eV": 0, "nearest_atoms": ["Sc -1.10 0.09 0.19", "H 1.10 -0.09 -0.19", "O 0.85 -0.89 0.31", "O 0.29 1.50 -0.58", "O -2.56 1.20 1.18", "O -1.64 -1.43 -1.25", "O -0.19 0.72 2.07", "O -2.11 1.13 -1.48", "O -2.06 -1.51 1.39", "O 2.64 1.17 1.14", "O 3.08 1.08 -1.49", "Zr 1.53 -0.34 2.41", "O 1.24 -1.91 -2.18", "Zr 2.04 -2.63 -0.30", "O 3.05 -1.53 1.37", "Zr 1.95 2.67 -0.27", "O 3.56 -1.44 -1.25"], "next_state_found": {"method": "HSE06", "higher_by_eV": {"HSE06": 0.04}, "net_spin_μB": 0, "structure": "One Sc lies on a 7-fold site of Zr, with 7 O at 2.05 to 2.37 Å and 1 H at 2.59 Å. One H lies between the sites, with 1 O at 0.97 Å. Those two atoms are 2.59 Å apart."}}, {"method": "HSE06", "charge": -1, "stable_for_fermi_levels_eV": null, "net_spin_μB": 1, "structure": "One Sc lies on a 7-fold site of Zr, with 7 O at 2.09 to 2.23 Å and 1 H at 2.26 Å. One H lies between the sites, with 1 O at 0.97 Å. Those two atoms are 2.26 Å apart. Its largest moments, in μB, are 0.35 on Zr.", "energy_eV": {"HSE06": 2039.829}, "of_which_Kumagai_Oba_correction_eV": 0.113}, {"method": "HSE06", "charge": -2, "stable_for_fermi_levels_eV": [4.27, 5.21], "net_spin_μB": 0, "structure": "One Sc lies on a 7-fold site of Zr, with 7 O at 2.06 to 2.34 Å. One H lies between the sites, with 3 Zr at 1.99 to 2.35 Å and 4 O at 2.14 to 2.29 Å. Those two atoms are 3.16 Å apart.", "energy_eV": {"HSE06": 2043.122}, "of_which_Kumagai_Oba_correction_eV": 0.373, "nearest_atoms": ["Sc -0.26 0.03 1.56", "H 0.26 -0.03 -1.56", "Zr 0.19 -1.97 -1.11", "O -1.44 -1.43 2.40", "O -1.94 1.19 1.25", "Zr 0.66 0.04 -3.59", "O 2.02 -1.10 -2.12", "O -1.20 -0.84 -0.16", "O 1.41 1.62 -2.34", "O 1.35 -1.05 0.55", "O 0.49 1.54 2.99", "O -0.49 -1.58 -3.07", "O 0.95 -1.04 3.23", "O 0.90 1.64 0.32", "Zr 2.38 0.46 -0.68", "O -1.48 1.96 -1.37", "O -1.06 1.14 -3.97"], "next_state_found": {"method": "HSE06", "higher_by_eV": {"HSE06": 0.03}, "net_spin_μB": 0, "structure": "One H lies between the sites, with 3 Zr at 1.99 to 2.34 Å and 4 O at 2.14 to 2.29 Å. One Sc lies on a 7-fold site of Zr, with 7 O at 2.05 to 2.34 Å. Those two atoms are 3.96 Å apart."}}], "search": {"charges_tried": [-4, -3, -2, -1, 0, 1, 2], "r2SCAN_relaxations_in_the_small_cell": 410, "r2SCAN_relaxations_in_the_main_cell": 34, "HSE06_relaxations": 21}, "host_crystal": {"lattice": "relaxed in r²SCAN", "primitive_cell_Å": ["5.1540 0.0000 -0.0098", "0.0000 5.2256 0.0000", "-0.8618 0.0000 5.2606"], "atoms_Å": ["Zr 0.9036 0.2201 1.5249", "Zr 3.3885 5.0055 3.7259", "Zr 3.8195 2.8328 1.0956", "Zr 0.4727 2.3927 4.1552", "O -0.1904 3.8812 2.7459", "O 4.4826 1.3444 2.5049", "O 4.0516 1.2684 5.1352", "O 0.2405 3.9572 0.1156", "O 1.6574 0.8734 3.4432", "O 2.6348 4.3522 1.8076", "O 2.2039 3.4861 4.4379", "O 2.0883 1.7394 0.8129"], "static_permittivity_in_r2SCAN_xx_yy_zz": [22.5, 21.0, 16.8], "supercells": {"small": {"atoms": 72, "nearest_image_Å": 9.6}, "main": {"atoms": 144, "nearest_image_Å": 12.5, "matrix": [[-1, -2, -1], [1, -2, 1], [-2, 1, 1]], "k_point": [0.23, -0.23, 0.208]}, "large": {"atoms": 288, "nearest_image_Å": 16}}}, "notes_on_the_results": {"notes_with_values_in_HSE06_unless_they_name_another_method": ["Sc_Zr–H_i(+2) has a state in which atoms of the host have joined or left their sites to take the further holes, which isn't counted. It would lie under the less positive charges for a Fermi level below 0.63 eV.", "Sc_Zr(+1) has a state in which atoms of the host have joined or left their sites to take the further holes, which isn't counted. It would lie under the less positive charges for a Fermi level below 1.00 eV. The state that is given lies 1.08 eV above it.", "Sc_Zr(+2) has a state in which atoms of the host have joined or left their sites to take the further holes, which isn't counted. It would lie under the less positive charges for a Fermi level below 0.79 eV.", "In HSE06 the host traps a hole by itself, 0.17 eV from the band's edge, so a further one that a defect holds no more than 0.05 eV deeper isn't counted."]}, "run_times": ["search of many r²SCAN relaxations, four at a time, in the small cell, 10 runs (72 to 73 atoms): 592 to 1,670 s each on 16 vCPUs (AMD EPYC, Intel Xeon).", "r²SCAN relaxation, in the main cell, 35 runs: 39 to 320 s each on 8 vCPUs (AMD EPYC, Intel Xeon).", "HSE06 band edges, in the primitive cell (12 atoms): 15 s on 32 vCPUs (AMD EPYC).", "r²SCAN band edges, in the primitive cell, 2 runs (12 atoms): 4 to 33 s each on 32 vCPUs (AMD EPYC).", "HSE06 relaxation, in the main cell, 22 runs: 6 to 26 s each on one H100.", "r²SCAN relaxation, in the large cell, 3 runs: 4 to 6 s each on one H100.", "PBE0 relaxation, in the main cell, 5 runs: 5 to 10 s each on one H100.", "PBE0 band edges, in the primitive cell (12 atoms): 13 s on 32 vCPUs (AMD EPYC)."]}